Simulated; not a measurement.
{"formula": "FrAgCl2", "space_group": "Cmcm", "property": "spin–orbit splittings at the band edges", "method": {"name": "r²SCAN with spin–orbit coupling", "program": "dft", "known_error": "In our tests on 11 semiconductors with no atom heavier than tellurium, r²SCAN's split-off energies were typically 5% under the measured ones (in Carrier and Wei, arXiv:cond-mat/0403409), while its gaps are usually too narrow, and its spin splittings have had only one test against measurement (Sakano et al., arXiv:1205.3005)."}, "notes": ["The bands, and so the gap, were made self-consistent with spin–orbit coupling, with no atom moved.", "The crystal has an inversion, which with time reversal keeps every level twofold, so no band's spins are split.", "Coordinates of k are in the reciprocal axes of the conventional cell.", "The remaining notes are on the crystal's structure and ground state.", "Nearly all the compounds of Fr from which the hull is built are copies of like elements' compounds, so a missing competing phase is likelier than usual.", "r²SCAN+rVV10 puts Cu's and Ag's filled d levels too high, so such a compound's gap is typically 1 to 2 eV too narrow, and can close."], "values": {"r²SCAN_gap_without_the_coupling_eV": 2.81, "r²SCAN_gap_with_the_coupling_eV": 2.8, "valence_top_at": "near k = (0.47, 0.01, 0.48)", "conduction_bottom_at": "Γ", "valence_spin_splitting_meV": 0, "valence_spin_splitting_coefficient_α_eV_Å": 0, "conduction_spin_splitting_meV": 0, "conduction_spin_splitting_coefficient_α_eV_Å": 0}, "structure": {"cell": {"a": 4.508, "b": 19.04, "c": 5.575}, "sites": [["Fr", "4c", 0, 0.0878, 0.25], ["Ag", "4c", 0, 0.3007, 0.25], ["Cl", "4c", 0, 0.4327, 0.25], ["Cl", "4c", 0, 0.7315, 0.25]], "relaxed_in": "r²SCAN+rVV10", "starting_structure": "a guess, made by putting other elements into another crystal's structure, with its cell estimated from like compounds, by learned potentials and a fit to DFT's volumes"}, "ground_state": {"method": "r²SCAN+rVV10", "program": "dft", "energy_above_hull_meV_per_atom": 0, "magnetic_order": "none"}, "notes_on_the_results": {"notes": ["Without the coupling, neither edge is a threefold level that lies clear of the other bands, so no split-off energy is given."]}, "run_times": {"this_property": ["r²SCAN single point, 2 runs (8 atoms): 16 s (40 k-points) and 23 s (160 k-points) on 4 vCPUs (Intel Xeon).", "r²SCAN single point with band energies, 2 runs (8 atoms, 40 k-points): 18 s (bands at 11 k-points) and 33 s (bands at 72 k-points) on 4 vCPUs (Intel Xeon).", "r²SCAN+SOC single point with band energies (8 atoms, 40 k-points, with a search for the band edges over many further k-points): 87 s on 16 vCPUs (AMD EPYC).", "Together these used 29 vCPU-minutes."]}}